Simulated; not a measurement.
{"material": "amorphous SiO₂/largely crystalline HfO₂ with an oxide layer of 50% Nb and 50% Y", "family": "dipole layers between amorphous silica and largely crystalline hafnia", "design": {"dopant": "Nb", "codopant": "Y", "share": 50}, "added_cations_1e14_per_cm2": {"Nb": 3.63, "Y": 3.63}, "method": "Learned potentials made this structure. NEP89 quenched the two films, and PET-MAD relaxed them, and then, with every mass set to 25 u, melted the middle of the stack at 5000 K, held it at 3200 K for 4.5 ps, cooled it to 1400 K in 9 ps and then to 100 K, and relaxed it. r²SCAN at 500 eV (PAW, Γ point, dipole correction) then relaxed it for up to 12 steps, towards 0.12 eV/Å. Atoms tagged 0 stayed where the potentials put them, and those tagged 2 moved as one body. The undoped stacks' and crystalline oxides' values were calculated beforehand in the DFT code, with the same PAW files. A threshold shift is the vacuum step of a blank, which is the same stack with a layer of HfO₂, less this stack's.", "check_against_measurements": "This method missed its check: for six elements, differences between mean shifts were 0.32 V off, where 0.25 was allowed and predicting no change gives 0.44. That supports a large change's direction, and not its size. The other quantities are unchecked. No measured shift was compared for Nb. Measured with Y alone, in other stacks: −0.14 V for 0.1 nm of its oxide, and −0.22 V for 0.7 nm (Zheng et al., IEEE Transactions on Electron Devices, 2022).", "limits": "There is no silicon channel, gate metal or fixed charge, and the layer was put at the interface by hand. The potentials have no explicit long-range electrostatics. PET-MAD's energies favour large dipoles more than r²SCAN's do, so it probably exaggerates differences between layers. The slab's free faces can set its gap. The melt's height is fixed by an assumed volume for each oxide, which the added thickness mostly repeats.", "note": "This is one small glass. Its step scatters from glass to glass by 0.6 to 1.2 V, depending on the layer, so only the mean of many is a prediction. A state's shares are as the DFT code divides it among the atoms, and another division would give other shares.", "zero_of_the_shifts": "The blank only adds HfO₂ to HfO₂, which should shift nothing, yet its vacuum step lies 0.26 ± 0.05 V from that of the stack with no layer, for an unknown cause. So the zero of these shifts is unsure by about that much, and those from the blank were mostly more negative than the measured ones. This layer's mean shift is negative from the blank and positive from the stack with no layer, so the calculation doesn't show which way it moves a threshold.", "threshold_shift_of_all_cells_V": {"mean": -0.158, "standard_error": 0.061, "cells": 126, "mean_from_the_stack_with_no_layer": 0.104}, "r2SCAN": {"vacuum_step_hafnia_less_silica_eV": -1.991, "slab_gap_eV": 3.483, "highest_filled_state_shares": {"Si": 0.03, "O": 0.96, "Hf": 0.0, "Nb": 0.0, "Y": 0.01}, "lowest_empty_state_shares": {"Si": 0.0, "O": 0.32, "Hf": 0.07, "Nb": 0.6, "Y": 0.0}, "threshold_shift_V": 0.375, "largest_force_left_eV_per_angstrom": 1.826, "dopants": {"Nb": {"effective_coordination_number": 4.8, "oxygen_bond_angstrom": 1.93, "share_of_its_oxygens_on_Si": 0.5, "share_of_its_oxygens_on_Hf": 0.4}, "Y": {"effective_coordination_number": 5.39, "oxygen_bond_angstrom": 2.289, "share_of_its_oxygens_on_Si": 0.61, "share_of_its_oxygens_on_Hf": 0.28}}, "Si_O_Si_bridges": 39, "oxygens_on_one_Si": 18, "O_O_bonds": 0}, "structure_from_the_learned_potentials": {"cell_angstrom": [10.5, 10.5, 29.0], "elements": "Si O Si O O O O O O Si O O O O Si Si O Si O Si O O O O Si O Si Si O O Si O O Si Si Si O O O Si O Si O O O Si Si Si Si O O O O O O O O O O O Si Si O O Si O O Si O O O O Hf O O O O O O O O O O O Hf Hf Hf O Hf O O O O O Hf Hf O O Hf O Hf O O O Hf O O O O Hf Hf O O Hf O O O O Hf Hf O O Hf Hf O O Hf O O Hf O O O Hf Hf O O O Hf O Hf O Hf O Nb Y O O O Nb O O Y O O Y O O O O Nb Y O O O Nb O O", "tags": "111010101100101011100001100001100000100110101101111001101110001000011100111121222112111212221112212122221211222122212111211211122111122112212222111111111111111111111111", "positions_angstrom": [[8.853, 4.657, 15.873], [10.38, 1.008, 10.087], [2.302, 7.415, 16.749], [9.895, 1.526, 5.941], [6.365, 4.125, 11.891], [2.95, 8.216, 5.219], [10.21, 5.836, 13.227], [3.954, 6.67, 8.644], [7.552, 1.782, 11.998], [7.908, 0.404, 12.775], [7.539, 0.433, 5.172], [5.524, 9.154, 5.144], [1.715, 7.248, 11.559], [8.316, 4.594, 7.584], [6.27, 9.745, 10.566], [4.426, 3.384, 8.467], [2.598, 4.337, 12.621], [7.217, 4.483, 8.809], [4.968, 6.347, 11.901], [0.412, 2.685, 6.484], [1.203, 8.597, 7.13], [1.874, 0.763, 8.108], [1.94, 2.366, 6.068], [6.886, 5.706, 9.855], [9.165, 5.716, 12.05], [10.326, 4.081, 5.919], [7.068, 9.426, 5.614], [8.041, 10.284, 8.214], [0.317, 2.795, 8.113], [5.727, 8.413, 9.766], [0.217, 0.796, 11.688], [9.375, 7.399, 7.164], [2.1, 6.208, 6.713], [9.219, 7.242, 5.547], [4.06, 9.236, 5.874], [2.875, 1.327, 6.918], [7.568, 0.496, 14.355], [3.12, 4.274, 8.138], [8.546, 5.795, 5.222], [7.644, 3.257, 11.396], [4.977, 0.208, 10.616], [1.636, 7.568, 5.94], [7.679, 6.363, 12.223], [5.764, 4.244, 8.114], [7.682, 3.241, 9.768], [6.363, 5.728, 11.452], [8.265, 1.59, 6.05], [4.341, 8.216, 8.893], [0.74, 6.935, 10.328], [4.404, 3.189, 10.117], [7.584, 10.21, 9.741], [0.289, 7.352, 5.014], [3.415, 0.221, 5.875], [9.844, 6.183, 10.668], [3.198, 8.927, 9.825], [9.588, 9.929, 7.878], [8.988, 4.036, 11.928], [7.796, 5.947, 15.787], [10.223, 5.528, 15.835], [7.849, 1.303, 7.628], [10.303, 8.498, 7.928], [2.657, 5.803, 8.188], [1.488, 5.944, 9.267], [7.112, 9.356, 7.246], [8.732, 4.411, 6.041], [4.313, 8.902, 7.425], [8.168, 8.371, 5.013], [0.942, 1.697, 9.083], [2.681, 6.267, 17.921], [0.177, 8.211, 9.467], [4.19, 2.051, 7.564], [7.878, 3.098, 5.548], [5.89, 7.293, 19.923], [6.322, 6.064, 18.399], [8.876, 1.027, 18.002], [9.465, 0.102, 12.45], [0.723, 4.151, 23.986], [4.175, 3.11, 19.948], [4.224, 4.152, 23.986], [0.724, 9.401, 23.987], [9.476, 1.742, 21.977], [4.254, 5.77, 20.14], [4.282, 0.584, 20.34], [7.724, 9.4, 23.986], [7.658, 9.776, 18.536], [4.292, 4.643, 18.134], [5.964, 2.045, 19.822], [4.225, 9.4, 23.986], [2.426, 6.869, 19.904], [5.975, 9.718, 22.167], [5.973, 1.744, 21.977], [9.475, 9.717, 22.166], [9.577, 9.114, 18.749], [5.801, 8.557, 18.129], [2.344, 1.657, 16.411], [2.473, 8.25, 23.557], [4.221, 6.96, 23.924], [3.002, 3.177, 17.625], [9.475, 3.0, 23.559], [0.669, 2.965, 19.546], [4.225, 5.585, 22.456], [7.726, 4.151, 23.987], [7.727, 6.959, 23.927], [4.226, 1.71, 23.934], [9.605, 7.339, 19.878], [2.474, 4.469, 22.168], [0.916, 2.572, 15.385], [7.967, 8.397, 16.832], [9.475, 4.464, 22.164], [5.975, 3.0, 23.56], [9.475, 8.249, 23.558], [8.899, 3.456, 14.797], [0.724, 6.958, 23.931], [4.226, 0.338, 22.461], [2.469, 6.996, 21.973], [2.616, 0.674, 18.366], [0.725, 1.71, 23.932], [0.705, 5.901, 20.364], [6.184, 7.102, 16.472], [0.952, 9.736, 18.331], [2.476, 1.748, 21.979], [7.628, 8.339, 20.008], [9.544, 1.818, 19.801], [2.474, 3.002, 23.561], [3.824, 0.814, 15.49], [0.673, 0.488, 20.164], [2.446, 2.117, 19.828], [5.976, 4.468, 22.169], [5.975, 6.993, 21.975], [4.286, 9.867, 18.682], [7.735, 5.806, 20.425], [1.932, 2.503, 10.084], [7.956, 3.182, 19.935], [7.726, 0.335, 22.459], [0.724, 5.587, 22.457], [0.707, 7.869, 17.041], [8.642, 3.817, 17.269], [7.724, 1.709, 23.929], [0.726, 0.337, 22.46], [9.709, 8.305, 14.671], [7.727, 5.584, 22.457], [9.478, 6.993, 21.975], [5.974, 8.25, 23.557], [2.476, 9.721, 22.17], [3.073, 2.931, 11.48], [3.14, 6.721, 13.041], [2.863, 8.815, 17.51], [6.827, 9.778, 12.15], [1.46, 10.241, 11.663], [3.294, 9.999, 11.384], [0.7, 0.35, 16.651], [9.088, 6.174, 18.356], [9.429, 1.523, 15.904], [2.61, 7.102, 15.233], [6.08, 3.61, 18.393], [5.252, 10.179, 14.325], [1.105, 8.316, 19.802], [5.455, 8.335, 15.199], [5.933, 0.612, 18.354], [4.866, 5.566, 16.478], [9.509, 7.4, 16.098], [0.393, 3.87, 13.668], [3.892, 9.032, 12.801], [4.092, 8.353, 20.008], [3.541, 1.379, 12.339], [7.752, 4.732, 18.783], [0.746, 2.128, 12.404], [7.714, 0.58, 20.305]]}, "structure_after_r2SCAN": {"cell_angstrom": [10.5, 10.5, 29.0], "elements": "Si O Si O O O O O O Si O O O O Si Si O Si O Si O O O O Si O Si Si O O Si O O Si Si Si O O O Si O Si O O O Si Si Si Si O O O O O O O O O O O Si Si O O Si O O Si O O O O Hf O O O O O O O O O O O Hf Hf Hf O Hf O O O O O Hf Hf O O Hf O Hf O O O Hf O O O O Hf Hf O O Hf O O O O Hf Hf O O Hf Hf O O Hf O O Hf O O O Hf Hf O O O Hf O Hf O Hf O Nb Y O O O Nb O O Y O O Y O O O O Nb Y O O O Nb O O", "tags": "111010101100101011100001100001100000100110101101111001101110001000011100111121222112111212221112212122221211222122212111211211122111122112212222111111111111111111111111", "positions_angstrom": [[9.066, 3.619, 15.487], [10.503, 0.975, 10.155], [2.194, 6.173, 16.312], [9.895, 1.526, 5.941], [6.413, 3.952, 11.871], [2.95, 8.216, 5.219], [10.031, 5.358, 13.508], [3.954, 6.67, 8.644], [7.507, 1.555, 11.943], [8.015, 0.225, 12.698], [7.539, 0.433, 5.172], [5.524, 9.154, 5.144], [1.862, 7.241, 11.546], [8.316, 4.594, 7.584], [6.373, 9.583, 10.536], [4.426, 3.384, 8.467], [2.82, 4.233, 12.58], [7.238, 4.359, 8.782], [5.134, 6.25, 11.708], [0.412, 2.685, 6.484], [1.203, 8.597, 7.13], [1.874, 0.763, 8.108], [1.94, 2.366, 6.068], [7.093, 5.564, 9.875], [9.22, 5.391, 12.11], [10.326, 4.081, 5.919], [7.068, 9.426, 5.614], [8.041, 10.284, 8.214], [0.317, 2.795, 8.113], [5.795, 8.32, 9.679], [0.424, 0.828, 11.731], [9.375, 7.399, 7.164], [2.1, 6.208, 6.713], [9.219, 7.242, 5.547], [4.06, 9.236, 5.874], [2.875, 1.327, 6.918], [7.704, -0.008, 14.272], [3.12, 4.274, 8.138], [8.546, 5.795, 5.222], [7.63, 3.033, 11.304], [5.123, 0.057, 10.733], [1.636, 7.568, 5.94], [7.774, 6.131, 12.3], [5.764, 4.244, 8.114], [7.573, 3.026, 9.679], [6.507, 5.544, 11.421], [8.265, 1.59, 6.05], [4.361, 8.204, 8.871], [0.812, 6.916, 10.373], [4.46, 3.12, 10.094], [7.642, 10.176, 9.743], [0.289, 7.352, 5.014], [3.415, 0.221, 5.875], [10.057, 6.077, 10.955], [3.259, 8.956, 9.813], [9.588, 9.929, 7.878], [8.989, 3.814, 11.712], [7.93, 4.809, 15.245], [10.409, 4.502, 15.707], [7.849, 1.303, 7.628], [10.303, 8.498, 7.928], [2.657, 5.803, 8.188], [1.498, 5.929, 9.278], [7.112, 9.356, 7.246], [8.732, 4.411, 6.041], [4.313, 8.902, 7.425], [8.168, 8.371, 5.013], [0.968, 1.708, 9.072], [2.604, 5.01, 17.417], [0.117, 8.119, 9.481], [4.19, 2.051, 7.564], [7.878, 3.098, 5.548], [5.982, 5.981, 19.383], [6.386, 4.761, 17.823], [9.102, -0.263, 17.497], [9.65, 0.234, 12.588], [0.786, 2.811, 23.454], [4.298, 1.798, 19.554], [4.287, 2.811, 23.454], [0.787, 8.06, 23.455], [9.539, 0.402, 21.445], [4.314, 4.474, 19.562], [4.381, -0.744, 19.802], [7.787, 8.059, 23.454], [7.752, 8.51, 18.009], [4.408, 3.407, 17.67], [6.03, 0.725, 19.302], [4.288, 8.059, 23.455], [2.489, 5.634, 19.38], [6.038, 8.377, 21.635], [6.036, 0.404, 21.445], [9.538, 8.376, 21.634], [9.622, 7.829, 18.236], [5.856, 7.241, 17.56], [2.554, 0.47, 15.992], [2.536, 6.909, 23.026], [4.284, 5.619, 23.392], [3.102, 1.933, 17.304], [9.538, 1.66, 23.027], [0.749, 1.69, 19.083], [4.288, 4.244, 21.924], [7.789, 2.81, 23.455], [7.79, 5.618, 23.395], [4.289, 0.37, 23.402], [9.721, 6.08, 19.352], [2.537, 3.128, 21.636], [1.3, 1.656, 15.05], [7.976, 7.234, 16.186], [9.538, 3.124, 21.632], [6.038, 1.659, 23.028], [9.538, 6.908, 23.026], [9.352, 2.569, 14.329], [0.787, 5.618, 23.399], [4.289, -1.003, 21.929], [2.532, 5.655, 21.441], [2.691, -0.596, 17.895], [0.788, 0.369, 23.401], [0.778, 4.647, 19.844], [6.219, 5.839, 15.915], [0.935, 8.573, 17.74], [2.539, 0.407, 21.447], [7.691, 7.034, 19.454], [9.645, 0.532, 19.297], [2.537, 1.661, 23.03], [4.175, -0.38, 15.308], [0.731, -0.809, 19.658], [2.546, 0.854, 19.335], [6.039, 3.127, 21.637], [6.038, 5.652, 21.443], [4.337, 8.575, 18.125], [7.624, 4.462, 19.927], [2.026, 2.53, 9.945], [8.016, 1.869, 19.402], [7.789, -1.006, 21.928], [0.787, 4.246, 21.925], [0.642, 6.793, 16.467], [8.727, 2.594, 16.737], [7.788, 0.368, 23.397], [0.789, -1.003, 21.928], [9.822, 7.999, 14.32], [7.79, 4.244, 21.926], [9.541, 5.652, 21.443], [6.037, 6.909, 23.025], [2.539, 8.38, 21.638], [3.105, 2.805, 11.424], [3.393, 6.482, 12.888], [2.881, 7.556, 16.951], [7.063, 9.474, 12.066], [1.565, 10.169, 11.806], [3.405, 9.892, 11.452], [0.899, -0.747, 16.084], [9.093, 4.853, 17.963], [9.699, 0.58, 15.378], [2.375, 5.722, 14.798], [6.125, 2.292, 17.864], [5.728, 9.148, 14.242], [1.189, 7.063, 19.167], [5.344, 7.019, 14.616], [6.009, -0.694, 17.799], [4.862, 4.351, 15.978], [9.549, 6.508, 15.233], [1.034, 3.608, 14.009], [4.068, 8.776, 12.741], [4.17, 7.054, 19.452], [3.63, 1.254, 12.253], [7.797, 3.433, 18.288], [1.105, 2.198, 12.272], [7.779, -0.731, 19.765]]}, "run_times": ["melt and quench of 2 cells with the learned potential PET-MAD, 64 runs (168 atoms): 2,430 to 6,181 s each on 4 vCPUs (AMD EPYC, Intel Xeon).", "r²SCAN relaxation, 128 runs (168 atoms): 105 to 1,023 s each on 16 vCPUs (AMD EPYC, Intel Xeon).", "HSE06 single point, 4 runs (168 atoms): 433 to 1,474 s each on 16 vCPUs (AMD EPYC, Intel Xeon)."]}